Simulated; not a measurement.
{"series": "on hydroxylated rutile SnO₂(110), with 4.7 terminal OH and 4.7 bridging OH per nm²: Sn(iPr)(NMe₂)₃ binds at O–H and loses L as HL", "what_changes": "which ligand L reacts", "about": "These values are gathered from the members' own records, and the series may have further members that aren't given here. A pair of members is compared in the methods that have both. The methods disagree on it if two put it in opposite orders, each by more than any stated margin, and it's otherwise too close to tell if one is within that margin. Signs are counted likewise. A percentage is null where the mean size is within the margin. Agreement between methods doesn't show that they're right.", "quantities": [{"quantity": "the adsorption energy, in eV", "methods_and_checks": ["Plane-wave PAW DFT on slabs in the DFT code, with no zero-point terms. A learned potential proposed the structures, r²SCAN+rVV10 converged them, and any other method is a single point on those. This sort of step missed our check against measurements. Against 4 measured apparent activation energies, of silanes with silica's OH and of water with Al–CH₃, with zero-point terms added, r²SCAN+rVV10 was off by 0.27 eV on average (31% of their mean size), and too low in 2. On the same structures the error was 0.26 eV (30%) in HSE06-D3(BJ), 0.28 eV (33%) in rev-vdW-DF2, 0.48 eV (56%) in RPBE. Of 5 differences over 0.3 eV between those cases, r²SCAN+rVV10 had the right sign in 3, and was off by 0.45 eV (55%) on average. One reference was measured in supercritical CO₂, and one is our slope through two measured rates. No barrier of a metal precursor, or on a nitride, was checked. As a rough test of energies, one molecule's ligand exchanges in r²SCAN+rVV10 released this share of a whole cycle's measured heat, which includes the film's condensation: 72% for Al₂O₃. RPBE has no dispersion term, so can put a state that dispersion binds, as it does a large adsorbed molecule, far too high. The methods' agreement is therefore also counted without it."], "members": [{"member": "NMe₂", "note": "Its own record lists a doubt.", "r²SCAN+rVV10": -1.17, "HSE06-D3(BJ)": -1.2, "rev-vdW-DF2": -1.07, "RPBE": 0.58}, {"member": "iPr", "note": "Its own record lists a doubt.", "HSE06-D3(BJ)": -1.15, "rev-vdW-DF2": -1.05, "RPBE": 0.55}]}, {"quantity": "the reaction energy, in eV", "methods_and_checks": ["Plane-wave PAW DFT on slabs in the DFT code, with no zero-point terms. A learned potential proposed the structures, r²SCAN+rVV10 converged them, and any other method is a single point on those. This sort of step missed our check against measurements. Against 4 measured apparent activation energies, of silanes with silica's OH and of water with Al–CH₃, with zero-point terms added, r²SCAN+rVV10 was off by 0.27 eV on average (31% of their mean size), and too low in 2. On the same structures the error was 0.26 eV (30%) in HSE06-D3(BJ), 0.28 eV (33%) in rev-vdW-DF2, 0.48 eV (56%) in RPBE. Of 5 differences over 0.3 eV between those cases, r²SCAN+rVV10 had the right sign in 3, and was off by 0.45 eV (55%) on average. One reference was measured in supercritical CO₂, and one is our slope through two measured rates. No barrier of a metal precursor, or on a nitride, was checked. As a rough test of energies, one molecule's ligand exchanges in r²SCAN+rVV10 released this share of a whole cycle's measured heat, which includes the film's condensation: 72% for Al₂O₃. RPBE has no dispersion term, so can put a state that dispersion binds, as it does a large adsorbed molecule, far too high. The methods' agreement is therefore also counted without it."], "members": [{"member": "NMe₂", "note": "Its own record lists a doubt.", "r²SCAN+rVV10": -1.22, "HSE06-D3(BJ)": -1.32, "rev-vdW-DF2": -1.1, "RPBE": -0.11}, {"member": "iPr", "note": "Its own record lists a doubt. In RPBE another of its products lies lower.", "HSE06-D3(BJ)": -1.45, "rev-vdW-DF2": -1.22, "RPBE": 0.27}]}]}